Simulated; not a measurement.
{"formula": "GdPtP", "space_group": "P-6m2", "property": "surface energy and work function", "of": {"face": "(1 0 -1 0)", "terminations": ["P, with Gd at 1.19 Å beneath it as cut", "Pt, with Gd at 1.19 Å beneath it as cut"]}, "method": {"name": "r²SCAN on a slab", "program": "dft", "known_error": "In our r²SCAN tests on four faces of Fe and Ni, work functions were 0.25 to 1.0 eV too low, and Fe's mean surface energy matched measurement; other magnets' are untested."}, "notes": ["The slab was started in the crystal's magnetic order, and no other was tried at the face.", "The surface stress is rough: in our test on one face of a metal, it went from 0.8 to 1.9 N/m with the mesh and the thickness.", "The moments are sizes, for each element's outermost atoms, however deep those lie. Each is within a sphere whose radius is about 0.4 of its atom's shortest bond, so a change in that bond at the face changes the value by that alone.", "The cut breaks 12.3 Gd–P (3.10 Å), 12.3 Gd–Pt (3.10 Å) and 12.3 Pt–P (2.38 Å) bonds per nm², for the two new faces together.", "The slab's two sides differ, so its energy and stress are their means, and any pair of numbers is in the order of the terminations.", "The slab is bare and stoichiometric. A learned potential (PET-OMat, with Tb for Gd) chose its cut and starting positions, from which r²SCAN relaxed it, with its middle held. A reconstruction may have been missed, and no other thickness was tried.", "The values leave out spin–orbit coupling.", "The remaining notes are on the crystal's structure and ground state.", "r²SCAN can choose the wrong magnetic order in a metal."], "values": {"mean_surface_energy_J_per_m2": 1.72, "work_function_eV": [4.88, 4.38], "mean_tensile_surface_stress_averaged_over_directions_N_per_m": 2.5, "outer_atoms_move_out_from_slab_middle_A": [{"P": -0.1}, {"Pt": -0.18}], "moment_within_spheres_of_topmost_atoms_μB": [{"Gd": 7.02}, {"Gd": 7.11}], "their_moment_within_spheres_in_the_crystal_μB": [{"Gd": 7.09}, {"Gd": 7.09}]}, "structure": {"cell": {"a": 4.125, "c": 3.955}, "sites": [["Gd", "1a", 0, 0, 0], ["Pt", "1d", "1/3", "2/3", 0.5], ["P", "1f", "2/3", "1/3", 0.5]], "relaxed_in": "r²SCAN", "starting_structure": "a calculated one from the Materials Project", "slab": {"atoms": 12, "thickness_A": 14.3, "surface_cell": {"a": 3.96, "b": 4.12, "gamma": 90.0}}}, "ground_state": {"method": "r²SCAN", "program": "dft", "energy_above_hull_meV_per_atom": 0, "magnetic_order": "ferromagnetic"}, "notes_on_the_results": {"notes": ["Another cut of this face gives 1.79 J/m², as the mean of its two sides."]}, "run_times": {"this_property": ["The learned potential PET-OMat, first guess at the structure, which DFT may not use (3 atoms): 9 s on 4 vCPUs (AMD EPYC).", "The learned potential PET-OMat, screening and relaxations of candidate slabs, 3 runs (at most 96 atoms): from 23 s (1 face) to 2.0 min (12 faces) on 16 vCPUs, summing to 3.0 min.", "r²SCAN relaxation in a fixed cell, 4 runs (spin-polarised, cell with vacuum): from 44 s (12 atoms, 81 k-points, 6 steps) to 2.4 min (24 atoms, 54 k-points, 6 steps) on 16 vCPUs (AMD EPYC), summing to 4.7 min.", "r²SCAN single point, 5 runs (spin-polarised): from 32 s (6 atoms, 1,904 k-points) to 2.1 min (24 atoms, 112 k-points, cell with vacuum) on 16 vCPUs (AMD EPYC), summing to 5.3 min.", "r²SCAN single point, 2 runs (3 atoms, spin-polarised): 1.7 min (3,724 k-points) and 4.0 min (4,900 k-points) on 4 vCPUs (AMD EPYC).", "Together these used 3.8 vCPU-hours.", "These runs were for 4 cuts of its faces together."]}}